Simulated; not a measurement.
{"formula": "Al2O3", "crystal": "Al2O3", "space_group": "R-3c", "property": "how much a point defect lowers the lattice thermal conductivity", "of": {"defect": "P on O's site", "site": "18e (0.3063, 0, 0.25)", "charge": 5, "unpaired_electrons": 0, "guest's_distance_from_that_site_in_r²SCAN_Å": 1.28, "masses_amu": {"P": 31.0, "O": 16.0}, "1e20_per_cm3_as_percent_of_the_atoms": 0.085}, "series": ["Defects on O's site in Al2O3, at a charge of +5, as scatterers of heat", "P on O's site in Al2O3, at each charge, as a scatterer of heat", "P on O's site in different crystals, at a charge of +5, as a scatterer of heat"], "method": {"programs": "VASP 6.6.1 for the forces, phono3py 4.13 for three-phonon scattering and the Boltzmann equation, FourPhonon 1.3 for four-phonon scattering, and our own scripts for the sum over the three lowest branches, isotope scattering (by Tamura's formula), relaxations, force constants and T-matrix", "steps": ["The defect's spin and starting structure were taken from a separate search of ours in VASP, among several structures. By that search's energies in r²SCAN, set against HSE06's band edges, this is its stable charge for Fermi levels from 0.86 to 2.23 eV above the valence-band top, in a gap of 8.11 eV.", "It was relaxed in r²SCAN in supercells of 80 and 160 sites, and from r²SCAN's structure in HSE06 and in PBEsol in 80, each at that method's own lattice constants, in a uniform background charge. Its distances and stretching constants are given for the large supercell in r²SCAN, and for the small one in the other two.", "In each of those, force constants were calculated for the guest and its first neighbours, and for any far-moved or spin-bearing atoms and their neighbours, by moves of ±0.02 Å, with symmetry used for equivalent atoms. In r²SCAN's small supercell that was done for the nearest 27 atoms, out to about the second neighbours, and every method takes the outer ones' part from there. HSE06 and PBEsol take the change from the small supercell to the large one from r²SCAN. Further out, to about 8 Å, the change in the force constants comes from the defect's strain and the pure crystal's third-order constants.", "Each phonon's rate of scattering is the T-matrix's, which holds to all orders for one defect in an endless crystal (after Mingo and others, 2010). It's averaged over the defect's orientations, multiplied by the concentration, and added to the phonon's other rates. A rate that is given for a frequency is a weighted mean over the phonons within about 12% of it, each scaled to it as the fourth power (or within about 20% and as the square, for the pure crystal's). So near a sharp resonance it can be far from the rate at that very frequency. Mass and bonds interfere, so their separate parts don't add up to the whole. A resonance here is a frequency at which one scattering channel's phase shift rises through an odd multiple of π/2, where that channel scatters as strongly as it can. It may be sharp or very broad, and is counted only if the shift goes on by at least 0.1π before it falls back. The shifts are found with the crystal's spectrum smoothed over about 0.2% of its highest frequency, so a resonance that needs a sharper feature of that spectrum, such as a flat band's edge, isn't counted. In 200 tests on coarser grids of frequencies and wavevectors, 96% gave the same result within 3%. In the others the lowest resonance moved by up to 60%, or was found on only one grid.", "The pure crystal was relaxed in each method, at 0 K and with no thermal expansion. HSE06's was relaxed in r²SCAN with the hybrid's change in the forces and stress added, as found in a supercell of 80 atoms.", "Its harmonic force constants come from moving each atom by ±0.02 Å, in r²SCAN in a supercell of 160 atoms. HSE06's and PBEsol's are those, plus the method's own difference from r²SCAN in 80 atoms. Each supercell has one k-point, away from Γ, and a cutoff of 420 eV. The dipoles' long-range part has VASP's Born charges in PBEsol, and the electronic permittivity in r²SCAN from our DFT code. It's multiplied by 1.01 in HSE06 and 0.92 in PBEsol, as fitted to their distant force constants.", "Its third- and fourth-order constants were fitted to the forces in small, randomly shaken supercells, in r²SCAN and in PBEsol. HSE06 has no fit of its own. It takes r²SCAN's, with the third order multiplied by 0.99, the ratio of the two methods' cubic forces in one shaken supercell.", "The conductivity is the lattice's alone, with three-phonon, four-phonon and natural isotope scattering, and is a mean over directions unless one is named. Relaxation times were summed over a mesh of 2,535 wavevectors, except in the three lowest branches, which our own script summed over 6,000 distinct ones that crowd towards Γ. There the three- and four-phonon rates are interpolated, with the three-phonon ones near Γ calculated on meshes two and four times as fine. For longer waves than were calculated, both are taken to fall as the square of the frequency. What the full solution of the Boltzmann equation adds to the relaxation times' result was taken from a mesh of 441 wavevectors, and the tunnelling between branches was added."], "known_error": "This method missed our pass mark against measurements at 300 K. For 11 impurities that give few free carriers, r²SCAN's added thermal resistivity is typically off by a factor of 1.6, either way, where the mark was 1.5. The worst three are off by 2.5 to 3, and the conductivity itself typically by 22%. Of 21 pairs of their samples that differ clearly, 15 are in the right order. A twelfth impurity gave no result. No oxide is in that check. It's much worse for dopants that give free carriers. For five in Si, 3C-SiC and GaN, the measured added resistivity is typically four times r²SCAN's, and can be far more, probably because the carriers' own scattering is left out. So these values aren't those of a crystal with that many free carriers. The change in the force constants is cut off beyond the nearest atoms, in every method alike. Against r²SCAN's own forces for a frozen sound wave, on ten dopants, that put the bonds' part of the scattering off by about 10% in the middle of the acoustic band, and by a typical factor of 1.5 (2.7 at worst) at the lowest frequencies tested, either way. Against published calculations of 12 defects, r²SCAN's added resistivity is within 40% for nine. For three shallow dopants it's about two to four times smaller than theirs, which we haven't explained."}, "results": {"r²SCAN": {"mean_conductivity_at_300_K_without_free_carriers_W_per_m_K": {"pure": 38.8, "1e17 per cm³": 38.8, "1e18 per cm³": 38.4, "1e19 per cm³": 35.4, "1e20 per cm³": 22.8, "1e21 per cm³": 9.78}, "defects_per_cm3_that_lower_it_by": {"a tenth": 1.2e+19, "half": 1.6e+20}, "with_1e20_defects_per_cm3": {"fall_at_300_K_percent": 41, "added_thermal_resistivity_at_300_K_m_K_per_kW": 18, "conductivity_at_300_K_with_part_of_the_scattering_W_per_m_K": {"the change of mass alone": 37.8, "the change of the bonds alone": 23.5}, "other_conductivities_W_per_m_K": {"across c, at 300 K": {"pure": 38.9, "with_defects": 23.1}, "along c, at 300 K": {"pure": 38.7, "with_defects": 22.3}, "at 200 K": {"pure": 76.0, "with_defects": 34.7}, "at 400 K": {"pure": 26.5, "with_defects": 17.9}, "at 600 K": {"pure": 16.7, "with_defects": 13.0}, "with boundaries that limit free paths to 20 nm, at 300 K": {"pure": 13.3, "with_defects": 8.8}, "with boundaries that limit free paths to 100 nm, at 300 K": {"pure": 22.5, "with_defects": 12.7}, "with boundaries that limit free paths to 1000 nm, at 300 K": {"pure": 32.2, "with_defects": 17.5}}, "below_which_half_of_the_heat_is_carried_by_relaxation_times_at_300_K": {"frequency_THz": {"pure": 5.1}, "free_path_nm": {"pure": 53}}, "mean_scattering_rates_of_phonons_at_300_K_per_ns": {"2 THz": {"by_the_defects": 6.0, "by_their_mass_alone": 0.022, "by_their_bonds_alone": 5.7, "in_the_pure_crystal": 33}, "3 THz": {"by_the_defects": 41, "by_their_mass_alone": 0.12, "by_their_bonds_alone": 31, "in_the_pure_crystal": 75}, "4 THz": {"by_the_defects": 360, "by_their_mass_alone": 0.41, "by_their_bonds_alone": 180, "in_the_pure_crystal": 130}, "6 THz": {"by_the_defects": 450, "by_their_mass_alone": 3.1, "by_their_bonds_alone": 450, "in_the_pure_crystal": 260}, "8 THz": {"by_the_defects": 350, "by_their_mass_alone": 11, "by_their_bonds_alone": 350, "in_the_pure_crystal": 360}, "12 THz": {"by_the_defects": 320, "by_their_mass_alone": 26, "by_their_bonds_alone": 320, "in_the_pure_crystal": 350}}}, "the_guest's_neighbours": [{"to": "2 O", "distance_Å": 1.54, "stretching_constant_eV_per_Å2": 35.3}, {"to": "2 Al", "distance_Å": 2.89, "stretching_constant_eV_per_Å2": 3.5}, {"to": "2 Al", "distance_Å": 2.91, "stretching_constant_eV_per_Å2": 1.9}], "O's_neighbours_in_the_pure_crystal": [{"to": "2 Al", "distance_Å": 1.85, "stretching_constant_eV_per_Å2": 6.7}, {"to": "2 Al", "distance_Å": 1.97, "stretching_constant_eV_per_Å2": 1.5}], "principal_stiffnesses_against_moving_that_atom_alone_eV_per_Å2": {"P": [6.6, 38.7, 51.7], "O in the pure crystal": [12.8, 19.9, 25.5]}}, "HSE06": {"mean_conductivity_at_300_K_without_free_carriers_W_per_m_K": {"pure": 36.7, "1e17 per cm³": 36.6, "1e18 per cm³": 36.3, "1e19 per cm³": 33.5, "1e20 per cm³": 21.8, "1e21 per cm³": 9.35}, "defects_per_cm3_that_lower_it_by": {"a tenth": 1.2e+19, "half": 1.7e+20}, "with_1e20_defects_per_cm3": {"fall_at_300_K_percent": 41, "added_thermal_resistivity_at_300_K_m_K_per_kW": 19, "conductivity_at_300_K_with_part_of_the_scattering_W_per_m_K": {"the change of mass alone": 35.8, "the change of the bonds alone": 22.4}, "other_conductivities_W_per_m_K": {"across c, at 300 K": {"pure": 36.7, "with_defects": 22.0}, "along c, at 300 K": {"pure": 36.6, "with_defects": 21.3}, "at 200 K": {"pure": 71.3, "with_defects": 32.8}, "at 400 K": {"pure": 25.2, "with_defects": 17.1}, "at 600 K": {"pure": 15.9, "with_defects": 12.4}, "with boundaries that limit free paths to 20 nm, at 300 K": {"pure": 12.9, "with_defects": 8.61}, "with boundaries that limit free paths to 100 nm, at 300 K": {"pure": 21.5, "with_defects": 12.3}, "with boundaries that limit free paths to 1000 nm, at 300 K": {"pure": 30.5, "with_defects": 16.8}}, "below_which_half_of_the_heat_is_carried_by_relaxation_times_at_300_K": {"frequency_THz": {"pure": 5.1}, "free_path_nm": {"pure": 51}}, "mean_scattering_rates_of_phonons_at_300_K_per_ns": {"2 THz": {"by_the_defects": 6.6, "by_their_mass_alone": 0.023, "by_their_bonds_alone": 6.3, "in_the_pure_crystal": 35}, "3 THz": {"by_the_defects": 49, "by_their_mass_alone": 0.12, "by_their_bonds_alone": 35, "in_the_pure_crystal": 80}, "4 THz": {"by_the_defects": 360, "by_their_mass_alone": 0.43, "by_their_bonds_alone": 210}, "6 THz": {"by_the_defects": 450, "by_their_mass_alone": 3.2, "by_their_bonds_alone": 450, "in_the_pure_crystal": 280}, "8 THz": {"by_the_defects": 350, "by_their_mass_alone": 11, "by_their_bonds_alone": 350, "in_the_pure_crystal": 380}, "12 THz": {"by_the_defects": 330, "by_their_mass_alone": 26, "by_their_bonds_alone": 330, "in_the_pure_crystal": 380}}}, "the_guest's_neighbours": [{"to": "2 O", "distance_Å": 1.53, "stretching_constant_eV_per_Å2": 37.5}, {"to": "2 Al"}, {"to": "2 Al", "distance_Å": 2.94, "stretching_constant_eV_per_Å2": 3.5}], "O's_neighbours_in_the_pure_crystal": [{"to": "2 Al", "distance_Å": 1.85, "stretching_constant_eV_per_Å2": 6.4}, {"to": "2 Al", "distance_Å": 1.97, "stretching_constant_eV_per_Å2": 1.4}], "principal_stiffnesses_against_moving_that_atom_alone_eV_per_Å2": {"P": [6.6, 40.4, 54.4], "O in the pure crystal": [12.7, 19.8, 25.4]}}, "PBEsol": {"mean_conductivity_at_300_K_without_free_carriers_W_per_m_K": {"pure": 35.9, "1e17 per cm³": 35.9, "1e18 per cm³": 35.5, "1e19 per cm³": 32.7, "1e20 per cm³": 20.9, "1e21 per cm³": 8.85}, "defects_per_cm3_that_lower_it_by": {"a tenth": 1.1e+19, "half": 1.6e+20}, "with_1e20_defects_per_cm3": {"fall_at_300_K_percent": 42, "added_thermal_resistivity_at_300_K_m_K_per_kW": 20, "conductivity_at_300_K_with_part_of_the_scattering_W_per_m_K": {"the change of mass alone": 35.0, "the change of the bonds alone": 21.5}, "other_conductivities_W_per_m_K": {"across c, at 300 K": {"pure": 36.1, "with_defects": 21.3}, "along c, at 300 K": {"pure": 35.5, "with_defects": 20.1}, "at 200 K": {"pure": 69.5, "with_defects": 31.1}, "at 400 K": {"pure": 24.7, "with_defects": 16.5}, "at 600 K": {"pure": 15.6, "with_defects": 12.0}, "with boundaries that limit free paths to 20 nm, at 300 K": {"pure": 12.7, "with_defects": 8.42}, "with boundaries that limit free paths to 100 nm, at 300 K": {"pure": 21.2, "with_defects": 11.9}, "with boundaries that limit free paths to 1000 nm, at 300 K": {"pure": 29.9, "with_defects": 16.2}}, "below_which_half_of_the_heat_is_carried_by_relaxation_times_at_300_K": {"frequency_THz": {"pure": 5.0}, "free_path_nm": {"pure": 49}}, "mean_scattering_rates_of_phonons_at_300_K_per_ns": {"2 THz": {"by_the_defects": 7.7, "by_their_mass_alone": 0.025, "by_their_bonds_alone": 7.1, "in_the_pure_crystal": 36}, "3 THz": {"by_their_mass_alone": 0.14, "by_their_bonds_alone": 45, "in_the_pure_crystal": 81}, "4 THz": {"by_the_defects": 270, "by_their_mass_alone": 0.49, "by_their_bonds_alone": 320}, "6 THz": {"by_the_defects": 440, "by_their_mass_alone": 4.1, "by_their_bonds_alone": 440, "in_the_pure_crystal": 280}, "8 THz": {"by_the_defects": 340, "by_their_mass_alone": 14, "by_their_bonds_alone": 340, "in_the_pure_crystal": 360}, "12 THz": {"by_the_defects": 320, "by_their_mass_alone": 27, "by_their_bonds_alone": 320, "in_the_pure_crystal": 380}}}, "the_guest's_neighbours": [{"to": "2 O", "distance_Å": 1.56, "stretching_constant_eV_per_Å2": 32.7}, {"to": "2 Al"}, {"to": "2 Al", "distance_Å": 2.94, "stretching_constant_eV_per_Å2": 3.2}], "O's_neighbours_in_the_pure_crystal": [{"to": "2 Al", "distance_Å": 1.86, "stretching_constant_eV_per_Å2": 6.4}, {"to": "2 Al", "distance_Å": 1.97, "stretching_constant_eV_per_Å2": 1.6}], "principal_stiffnesses_against_moving_that_atom_alone_eV_per_Å2": {"P": [5.5, 35.8, 47.2], "O in the pure crystal": [11.6, 18.5, 23.9]}}}, "structure": {"host": {"cell_in_Å": {"r²SCAN": {"a": 4.754, "c": 12.98}, "HSE06": {"a": 4.751, "c": 12.973}, "PBEsol": {"a": 4.773, "c": 13.008}}, "sites_in_r²SCAN": [["Al", "12c", 0.0, 0.0, 0.1482], ["O", "18e", 0.3063, 0.0, 0.25]], "starting_structure": "a measured one from the Crystallography Open Database"}, "the_guest's_place_in_r²SCAN_as_fractions_of_the_cell": [0.038, 0.0, 0.25], "nearby_atoms_in_r²SCAN_in_Å_from_the_guest_with_x_along_a_and_y_in_the_plane_of_a_and_b": [["P", 0.0, 0.0, 0.0], ["O", -0.91, 1.24, 0.02], ["O", -0.91, -1.24, -0.02], ["O", 0.59, -1.45, -2.15], ["O", 0.59, 1.45, 2.15], ["O", 0.74, 1.4, -2.17], ["O", 0.74, -1.4, 2.17], ["O", -1.85, 0.09, -2.19], ["O", -1.85, -0.09, 2.19], ["Al", -0.19, 0.01, -2.88], ["Al", -0.19, -0.01, 2.88], ["Al", 2.29, 1.51, -0.97], ["Al", 2.29, -1.51, 0.97], ["Al", -0.16, -2.8, -0.9], ["Al", -0.16, 2.8, 0.9], ["Al", -2.61, 1.36, -0.9], ["Al", -2.61, -1.36, 0.9], ["O", 1.45, 2.8, -0.01], ["O", 1.45, -2.8, 0.01]]}, "notes": {"on all the methods": ["These values are for this defect alone, spread at random, with no clusters or precipitates. The higher concentrations may be far more than the crystal can dissolve.", "A charged defect comes with free carriers or with other defects that balance its charge, and their own scattering is left out, as is any heat that carriers conduct. For a shallow dopant, the free carriers can scatter more than the dopant does.", "The charge's pull on the ions is included only within the supercell. In 16 tests in r²SCAN, carrying it on to 11 Å by Coulomb's law typically raised the added resistivity by about 10% (from −4 to +21%), so it's probably a little low here, unless other charges screen that pull. The rates at the lowest frequencies typically rose by half, and at most nearly threefold, while some others fell. In 56 more tests it moved the lowest resonance by over 10% in about a tenth, and at most by a factor of two.", "In r²SCAN the guest has moved 1.3 Å off the site of the O that it replaces, so it isn't a plain substitution, and is more like an interstitial beside a vacancy.", "Spin–orbit coupling is left out.", "In r²SCAN, the added resistivity at 1e20 per cm³ changes by 0.24% without the finest mesh of wavevectors, by relaxation times, and by 0.68% if the second neighbours' own force constants come from the strain alone.", "One of the pure crystal's shear moduli can be found from its long waves in two ways, which elasticity requires to agree. As speeds of sound, they differ by 7% in r²SCAN, probably from errors in the supercell's most distant force constants. ", "The pure crystal's own force constants and scattering rates were calculated once beforehand, in 304 core-hours, which the runs below leave out.", "VASP prints its BRMIX warning once in a charged cell's first, rough run, since that starts from neutral atoms' density. That one is harmless."]}, "run_times": ["r²SCAN relaxation in VASP, 3 runs (80 to 160 atoms): 384 to 1,517 s each on 16 vCPUs (AMD EPYC, Intel Xeon).", "r²SCAN force constants in VASP, 7 runs (80 to 160 atoms): 1,435 to 3,687 s each on 16 vCPUs (AMD EPYC, Intel Xeon).", "the change in the force constants, and the supercell's stability, 8 runs: 1 to 2 s each on 4 vCPUs (AMD EPYC, Intel Xeon).", "the T-matrix, and the Boltzmann equation in phono3py, 3 runs: 189 to 282 s each on 16 vCPUs (AMD EPYC, Intel Xeon).", "the scattering's phase shifts, for any resonances, 3 runs: 59 to 96 s each on 16 vCPUs (AMD EPYC, Intel Xeon).", "HSE06 relaxation in VASP (80 atoms): 705 s on 16 vCPUs (AMD EPYC).", "HSE06 force constants in VASP, 4 runs (80 atoms): 1,196 to 4,115 s each on 16 vCPUs (AMD EPYC, Intel Xeon).", "PBEsol relaxation in VASP (80 atoms): 347 s on 16 vCPUs (AMD EPYC).", "PBEsol force constants in VASP (80 atoms): 2,218 s on 16 vCPUs (AMD EPYC)."]}